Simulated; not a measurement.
{"formula": "C11H20Cl3GaN2", "space_group": "P-1", "property": "orbital make-up of the electronic states", "method": {"name": "r²SCAN+rVV10, with Löwdin's projections of the states", "program": "our DFT code", "known_error": "In our tests on 61 crystals, our DFT code and VASP agreed within 0.05 eV on a centre and 1 point on a share nine times in ten, but another choice of orbitals often changes a share by 10 to 60% of itself, and typically moves a centre by 0.1 eV, or by 0.3 for an early metal's d and 0.7 for a metal's p."}, "notes": ["Our DFT code projects the states on free atoms' orbitals, made orthogonal by Löwdin's method, and our own script averages over energy, so counts and shares are approximate.", "A shell's centre is the mean energy of the middle 80% of its filled states, over all its element's atoms, and its marks are the means around their 10% and 90% points. Its count includes its share of the bonds, so a formally empty shell has one too.", "Energies are from the valence-band top, and states are counted down to −12 eV, or −17 for Ga 4s. A shell may have gaps between its marks, so its centre is a mean and needn't be a level. Weight in a distant band can pull a mark far out, and the centre too.", "The shares of the highest filled and the lowest empty state are means over any states that are degenerate with them. Those within 0.3 eV can differ, since a flatter band nearby can outweigh that state.", "The rest of the states lies in shells that aren't named, such as most elements' outer s, or in no orbital, as between the atoms.", "The remaining notes are on the crystal's structure and ground state.", "In a crystal of molecules, the gap in r²SCAN+rVV10 was typically 35 to 45% narrower than by G₀W₀ in our tests."], "caution": "Some of these results are doubtful; see the notes after them.", "structure": {"cell": {"a": 9.128, "b": 9.344, "c": 10.21, "alpha": 99.92, "beta": 97.83, "gamma": 117.96}, "sites": [["N", "2i", 0.1584, 0.1777, 0.2755], ["N", "2i", 0.249, 0.001, 0.2524], ["H", "2i", 0.0064, 0.2265, 0.0545], ["H", "2i", 0.0475, 0.6266, 0.5981], ["H", "2i", 0.0549, 0.6399, 0.8531], ["H", "2i", 0.06, 0.2871, 0.4886], ["H", "2i", 0.0891, 0.8727, 0.7536], ["H", "2i", 0.1108, 0.7464, 0.1735], ["H", "2i", 0.1638, 0.4277, 0.1607], ["H", "2i", 0.1766, 0.472, 0.4369], ["H", "2i", 0.214, 0.8026, 0.4221], ["H", "2i", 0.28, 0.6749, 0.3281], ["H", "2i", 0.3048, 0.6964, 0.0729], ["H", "2i", 0.3315, 0.8845, 0.0376], ["H", "2i", 0.3412, 0.6734, 0.6451], ["H", "2i", 0.4011, 0.5267, 0.3958], ["H", "2i", 0.428, 0.4915, 0.227], ["H", "2i", 0.4042, 0.8182, 0.805], ["H", "2i", 0.4004, 0.8846, 0.6532], ["H", "2i", 0.4292, 0.8885, 0.4071], ["H", "2i", 0.4849, 0.8886, 0.1676], ["H", "2i", 0.4278, 0.4994, 0.6363], ["Ga", "2i", 0.137, 0.1655, 0.782], ["C", "2i", 0.0365, 0.2402, 0.2697], ["C", "2i", 0.0391, 0.319, 0.1509], ["C", "2i", 0.0593, 0.35, 0.4081], ["C", "2i", 0.1066, 0.0123, 0.2471], ["C", "2i", 0.245, 0.8385, 0.2217], ["C", "2i", 0.2953, 0.8, 0.3537], ["C", "2i", 0.3346, 0.272, 0.3008], ["C", "2i", 0.3489, 0.8285, 0.1196], ["C", "2i", 0.392, 0.1598, 0.2872], ["C", "2i", 0.4372, 0.4568, 0.3235], ["C", "2i", 0.4296, 0.8037, 0.7033], ["Cl", "2i", 0.1847, 0.4224, 0.8044], ["Cl", "2i", 0.2379, 0.1069, 0.6086], ["Cl", "2i", 0.288, 0.1664, 0.9687]], "relaxed_in": "r²SCAN+rVV10", "starting_structure": "a measured one from the Crystallography Open Database"}, "values": {"filled_shells": {"N 2p": {"electrons_per_atom": 3.2, "centre_eV": -5.85, "lower_mark_eV": -10.7, "upper_mark_eV": -1.5}, "H 1s": {"electrons_per_atom": 0.7, "centre_eV": -4.58, "lower_mark_eV": -8.3, "upper_mark_eV": -2.7}, "Ga 4s": {"electrons_per_atom": 0.8, "centre_eV": -8.07, "lower_mark_eV": -15.0, "upper_mark_eV": -5.3}, "Ga 4p": {"electrons_per_atom": 1.0, "centre_eV": -3.24, "lower_mark_eV": -5.2, "upper_mark_eV": -2.7}, "C 2p": {"electrons_per_atom": 2.9, "centre_eV": -4.63, "lower_mark_eV": -7.8, "upper_mark_eV": -1.9}, "Cl 3p": {"electrons_per_atom": 5.5, "centre_eV": -1.97, "lower_mark_eV": -3.9, "upper_mark_eV": -1.3}}, "shares_within_0.3_eV_of_the_valence_band_top_percent": {"C 2p": 82, "H 1s": 9, "Cl 3p": 5, "N 2p": 3, "the rest": 1}, "shares_within_0.3_eV_of_the_conduction_band_bottom_percent": {"C 2p": 43, "N 2p": 30, "Ga 4p": 10, "Cl 3p": 4, "H 1s": 3, "Ga 4s": 1, "the rest": 8}, "shares_of_the_highest_filled_state_percent": {"C 2p": 82, "H 1s": 9, "Cl 3p": 6, "N 2p": 3, "the rest": 1}, "shares_of_the_lowest_empty_state_percent": {"C 2p": 43, "N 2p": 29, "Ga 4p": 10, "Cl 3p": 4, "H 1s": 4, "Ga 4s": 1, "the rest": 8}}, "ground_state": {"method": "r²SCAN+rVV10", "program": "our DFT code", "energy_above_hull_meV_per_atom": 102, "magnetic_order": "none"}, "notes_on_the_results": {"notes": ["What a shell has below the lowest energy that is counted, as in the 2s bands of N, O and F, is left out, so its count can be short. That limit may run through a band here, so the marks and centres of N 2p may depend on it.", "The remaining notes are on the crystal's structure and ground state.", "Its volume ends 8% smaller than in the measured structure from which it began. The calculation leaves out thermal and zero-point expansion."]}, "run_times": {"this_property": ["Our DFT code, r²SCAN+rVV10 single point with density of states (74 atoms, 48 k-points, 294-point k-mesh for the density of states): 2.1 min on 16 vCPUs (AMD EPYC)."]}}